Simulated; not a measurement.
{"formula": "Ni2Si", "space_group": "Pnma", "property": "the elastic constants, and the bulk, shear and Young's moduli", "method": {"name": "small strains, starting from the crystal as relaxed in BLYP", "program": "our DFT code", "run_in": "BLYP", "as_run": ["Our DFT code strained the relaxed crystal, in BLYP."], "in_general": "The cell is strained slightly along each independent direction, its atoms are relaxed, and the elastic constants are read from the stresses, in the ground state's own method and magnetic order. The moduli are Hill's means for a dense polycrystal at 0 K. They say how a perfect crystal gives at first, and nothing of when it yields or breaks. Our DFT code, VASP or ABINIT gives the forces and stresses, and our own scripts fit the constants to them. Outside our DFT code they also relax the atoms, and they correct VASP's stress for its cutoff."}, "notes": ["Our DFT code strained the relaxed crystal, in BLYP."], "caution": "Some of these results are doubtful; see the notes after them.", "structure": {"cell": {"a": 5.847, "b": 3.549, "c": 6.919}, "sites": [["Ni", "4c", 0.0357, 0.25, 0.1639], ["Ni", "4c", 0.1408, 0.25, 0.5622], ["Si", "4c", 0.2509, 0.25, 0.8716]], "relaxed_in": "BLYP", "starting_structure": "a measured one from the Crystallography Open Database"}, "values": {"bulk_modulus_in_GPa": 156, "shear_modulus_in_GPa": 40, "Young's_modulus_in_GPa": 109}, "notes_on_the_results": {"notes": ["Elastic constants in GPa (atoms relaxed under strains of about 2%, x along a and y in the plane of a and b): C₁₁ = 163, C₁₂ = 154, C₁₃ = 119, C₂₂ = 198, C₂₃ = 130, C₃₃ = 265, C₄₄ = 53.6, C₅₅ = 30.8, C₆₆ = 79.9.", "A polycrystal, by Hill's mean: bulk modulus 156 GPa, shear modulus 39.6 GPa, Young's modulus 109 GPa, Poisson's ratio 0.38. The crystal is so anisotropic that the mean is only a rough guide, since Reuss's and Voigt's bounds put the shear modulus between 31.4 and 47.7 GPa."]}, "run_times": {"this_calculation": ["Our DFT code, BLYP relaxation in a fixed cell for the elastic constants, 6 runs (12 atoms, 2,280 k-points): from 1.8 min to 3.9 min (both of those: 5 steps) on 16 vCPUs (AMD EPYC), summing to 16 min."]}}